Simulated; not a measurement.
{"formula": "SrRuRhAs2", "space_group": "I-4m2", "property": "relaxed structure and formation energy", "method": {"name": "r²SCAN", "program": "dft", "known_error": "On compounds other than oxides and halides in our tests, it missed measured formation enthalpies by 0.06 eV per atom and volumes by 1.6% on average. Its competing phases and elements may have used one too. Put on one zero, their energies agreed within 0.13 meV per atom in nine of ten, but about one magnetic run in fifty ended in another state."}, "notes": ["A learned potential took the relaxation's first steps, and DFT finished it. No distortion of lower symmetry was looked for, except any that an order of spins or orbitals brings, so the crystal may be unstable against one.", "The hull is built from a list of measured and predicted phases of these elements, in the same method. Most of those were relaxed by a learned potential and then loosely by DFT, which in a few left the potential's cell as it was.", "In our tests the cohesive energies of 22 transition metals missed by 0.4 eV per atom on average, and a compound carries its elements' errors in proportion.", "The states at the Fermi level are averaged over about 0.1 eV.", "Our list of phases has no other structure of this formula, so none was compared."], "values": {"formation_energy_eV_per_atom": -0.861, "energy_above_hull_meV_per_atom": 0, "cohesive_energy_eV_per_atom": 4.72, "band_gap_eV": 0.0, "states_at_fermi_level_per_eV_per_atom": 0.36, "unenhanced_sommerfeld_coefficient_mJ_per_K2_per_mol_of_atoms": 0.84, "density_g_per_cm3": 7.31, "volume_Å3_per_atom": 20.07, "magnetic_order": "none", "dimensions_of_bonding": 3, "is_polar": false, "nearest_neighbours_Å": {"Rh–As": 2.43, "Ru–As": 2.43, "Sr–As": 3.35}, "neighbours": {"Sr": "8 As at 3.35 Å [SrAs₈ cube]", "Ru": "4 As at 2.43 Å and 4 Rh at 2.89 Å [RuAs₄ tetrahedron, angles 107 to 115°]", "Rh": "4 As at 2.43 Å and 4 Ru at 2.89 Å [RhAs₄ tetrahedron, angles 107 to 115°]", "As": "2 Ru at 2.43 Å, 2 Rh at 2.43 Å and 4 Sr at 3.35 Å"}, "shortest_distances_of_other_pairs_Å": {"Sr–Ru": 3.63, "Sr–Rh": 3.63}, "lowest_mixture_of_other_formulas": [{"formula": "SrRh2As2", "space_group": "I4/mmm", "share_of_atoms": 0.5, "formation_energy_eV_per_atom": -0.89, "structure_is_from": "the Materials Project"}, {"formula": "SrRu2As2", "space_group": "I4/mmm", "share_of_atoms": 0.5, "formation_energy_eV_per_atom": -0.769, "structure_is_from": "the Materials Project"}], "energy_above_that_mixture_meV_per_atom": -32}, "structure": {"cell": {"a": 4.088, "c": 12.011}, "sites": [["Sr", "2a", 0, 0, 0], ["Ru", "2c", 0, 0.5, 0.25], ["Rh", "2d", 0, 0.5, 0.75], ["As", "4e", 0, 0, 0.359]], "relaxed_in": "r²SCAN", "before_relaxation": {"source": "a calculated one from the Open Quantum Materials Database", "space_group": "I-4m2", "cell": {"a": 4.125, "c": 11.842}, "sites": [["Sr", "2a", 0, 0, 0], ["Ru", "2c", 0, 0.5, 0.25], ["Rh", "2d", 0, 0.5, 0.75], ["As", "4e", 0, 0, 0.3624]]}}, "notes_on_the_results": {"notes": ["Through its 8 As, Sr shares faces with 4 Sr, edges with 4 Sr, 4 Ru and 4 Rh, and corners with 8 Ru and 8 Rh. Through its 4 As, Ru shares edges with 4 Sr and 4 Rh, and corners with 8 Sr and 4 Ru (Ru–As–Ru 115°). Through its 4 As, Rh shares edges with 4 Sr and 4 Ru, and corners with 8 Sr and 4 Rh (Rh–As–Rh 115°).", "The formation energy is relative to fcc Sr (ferromagnetic in r²SCAN, unlike the real metal; the moments lower that metal by about 8 meV per Sr atom), hcp Ru, fcc Rh and black As (not its usual form).", "The relaxed crystal is itself among the listed phases, one from Alexandria.", "No lower state came from starting with parallel or opposed spins."]}, "run_times": {"relaxation_and_ground_state": ["The learned potential PET-MAD, first guess at the structure, which DFT may not use (5 atoms): 11 s on 4 vCPUs (AMD EPYC).", "r²SCAN single point, 8 runs: from 9 s (5 atoms, 288 k-points, light settings) to 28 s (10 atoms, 144 k-points, spin-polarised, light settings) on 4 vCPUs (AMD EPYC), summing to 1.9 min.", "r²SCAN single point (10 atoms, 144 k-points, spin-polarised, light settings): 8 s on 16 vCPUs (AMD EPYC).", "r²SCAN relaxation (5 atoms, 400 k-points, 5 steps): 15 s on 4 vCPUs (AMD EPYC).", "r²SCAN single point with band energies (5 atoms, 512 k-points, bands at 187 k-points): 20 s on 4 vCPUs (AMD EPYC).", "Together these used 13 vCPU-minutes."]}}